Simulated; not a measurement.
{"title": "Diffusion of Nb through TaB₂, by Ta vacancies", "series": ["Guests in TaB₂, on the Ta site", "Nb in conducting borides, oxides and phosphides, on a metal's site"], "method": "Plane-wave PAW DFT in our DFT code, in a neutral periodic cell of the ideal crystal, of fixed size, at 0 K, with no zero-point energy or spin–orbit coupling. The learned potential PET-OMat-S 1.0 proposed starting structures, and gives none of the values. r²SCAN relaxed them with quicker settings: a 2×2×2 k-mesh, a smearing of 0.2 eV, coarser grids, larger cores for a host's late metals, and plane waves that fade out around 390 eV. r²SCAN's energies are single points at those structures, on a 6×6×5 mesh (interpolated from a coarser one) with that cutoff at 390 eV and a search for lower electronic and magnetic states, and are extrapolated from a smearing of 0.1 eV to none. PBEsol, RPBE and optB86b-vdW gave single points on the coarse mesh, with spin only where r²SCAN has moments and with those structures stretched to each one's own lattice, and take r²SCAN's correction for the mesh. Tantalum has 13 valence electrons.", "search": "The potential found 8 forms and tried 40 paths between them. r²SCAN then made 9 relaxations, screened the saddles that could matter by single points, and made 6 climbing-image elastic bands, from bent starts. No saddle's vibrations were calculated. The search allows one vacancy, within 5.6 Å of the guest, and at most one host atom on a wrong site, so it leaves out clusters of vacancies. This is diffusion through the perfect lattice, while in a real film grain boundaries are often much faster.", "definitions": "The migration barrier is the highest saddle of the lowest path found on which the guest can travel without end, over the defect's lowest form. The pair has to travel as a whole, so the vacancy must also get round the guest, or leave it and come back. A binding energy is positive where the two attract. The activation energies are the highest saddle over the lone guest on its site, with and without the cost of making the vacancy, and hold at low temperature while few guests are paired. But where a vacancy costs less than the binding energy, most guests on these sites are paired in equilibrium, so the one with equilibrium vacancies counts from the pair, and equals the migration barrier. Clusters aren't allowed for. A guest that prefers another sort of site has to pay that difference too. A removed host atom joins its own pure element (body-centred cubic Ta; α-rhombohedral B), so energies for different sites aren't for one equilibrium. A relaxation volume is by how much the defect would swell the crystal at a fixed shape (which the bulk modulus also assumes), and directions are on the conventional cell's three axes.", "known_errors": "Against measurements, the main method's activation energies with equilibrium vacancies, taken at a pure element's chemical potential or midway between the two and not at these records' narrower limits, were 51% off on average (2.25 eV, and at worst 101% too high, for Mo in MoSi₂) for 10 cases in TiC, ZrC, NbC, NiAl, MoSi₂, TiSi₂, CoSi₂ and TiN, and 9 were too high. That misses our mark for the values. The other functionals erred alike. The cell's size and the search's limits explain a part. The rest, which wasn't tested, is probably that real samples are off stoichiometry, and diffuse by clusters of defects or along boundaries. So diffusion in a real film may be many decades faster. The barrier wasn't checked apart from the other terms. In tests, a final mesh 1.6 times as dense moved 9 barriers by 0.01 eV on average (0.4% of their size, and 0.03 eV at most), and 21 vacancies' formation energies by 0.03 eV on average (1.4% of their size, and 0.13 eV at most). Cells of twice the size moved 14 barriers by 0.09 eV on average (3.0% of their size, and 0.39 eV at most), and 12 vacancies' formation energies by 0.07 eV on average (2.3% of their size, and 0.29 eV at most). VASP in our DFT code's place moved 7 barriers by 0.01 eV on average (0.3% of their size, and 0.02 eV at most), and 4 vacancies' formation energies by 0.01 eV on average (0.3% of their size, and 0.02 eV at most). The search can miss a lower path or form. Of 53 routes that a test searched again, twice as hard and with other potentials, 4 ended with a saddle or a resting form over 0.1 eV lower, and 2 with one that much higher, by up to 23% of the barrier. Binding energies are less sure in proportion. The denser mesh moved 7 of them by 0.03 eV on average (9% of their size, and 0.06 eV at most), and the larger cells moved 10 by 0.04 eV (10%, and 0.14 eV at most).", "host": {"name": "TaB₂", "structure": "AlB₂ type", "space_group": "P6/mmm (191)", "r²SCAN lattice constants, Å": [3.09, 3.09, 3.304], "r²SCAN bulk modulus, GPa": 315, "supercell": "192 sites, at least 12.36 Å from their images", "formation energy, eV per atom": {"r²SCAN": -0.68, "PBEsol": -0.71, "RPBE": -0.63, "optB86b-vdW": -0.66}, "r²SCAN mean Bader charges, e": {"Ta": 1.53, "B": -0.76}}, "values": {"migration barrier, eV": {"r²SCAN": 6.14, "PBEsol": 6.43, "RPBE": 5.93, "optB86b-vdW": 6.09}, "vacancy's formation energy, eV": {"against pure Ta": {"r²SCAN": 0.17, "PBEsol": 0.76, "RPBE": 0.18, "optB86b-vdW": 0.42}}, "binding energy of the lowest pair, eV": {"r²SCAN": -0.01, "PBEsol": -0.01, "RPBE": -0.01, "optB86b-vdW": -0.01}, "activation energy at a fixed concentration of vacancies, eV": {"r²SCAN": 6.15, "PBEsol": 6.44, "RPBE": 5.93, "optB86b-vdW": 6.1}, "r²SCAN binding energy of a pair 5.35 Å apart, eV": -0.01, "the path's highest hop that moves the guest": {"in which": "the guest moves 3.07 Å", "its top over the lowest pair, eV": {"r²SCAN": 5.96, "PBEsol": 6.25, "RPBE": 5.75, "optB86b-vdW": 5.92}}, "directions": "That barrier is for travel within the (0 0 1) plane or any equivalent. A vacancy that goes further than 5.6 Å from the guest wasn't tried, and might open more directions at that barrier.", "migration barrier in all three dimensions (an upper bound), eV": {"r²SCAN": 8.36, "PBEsol": 8.76, "RPBE": 7.9, "optB86b-vdW": 8.27}, "agreement": "r²SCAN, PBEsol, RPBE and optB86b-vdW put the migration barrier from 5.93 to 6.43 eV, a spread of 8% of r²SCAN's value."}, "rates": {"about": "Each is log₁₀ of a rate in s⁻¹, as ν exp(−E/kT) with that functional's energy. ν is 4.1 THz, the frequency in a sine-shaped well of the limiting hop's r²SCAN height, length and mass. That leaves out the entropy and the number of equivalent hops, which can add two or more decades, and an error of 0.1 eV is 0.75 decades at 400 °C.", "one pair's passages over the highest saddle": {"100 °C": {"r²SCAN": -70.3, "PBEsol": -74.3, "RPBE": -67.4, "optB86b-vdW": -69.6}, "400 °C": {"r²SCAN": -33.3, "PBEsol": -35.6, "RPBE": -31.8, "optB86b-vdW": -33.0}, "800 °C": {"r²SCAN": -16.2, "PBEsol": -17.6, "RPBE": -15.2, "optB86b-vdW": -16.0}}}, "the lowest form, in r²SCAN": {"form": "The guest is on a site of Ta, 0.0 Å from its centre. Empty site: Ta (5.3 Å from the guest).", "guest's nearest atoms' distances, Å": {"B": [2.44, 2.44, 2.44, 2.44, 2.44, 2.44, 2.44, 2.44, 2.44, 2.44, 2.44, 2.44], "Ta": [3.09, 3.09, 3.09, 3.09, 3.1, 3.1]}, "guest's Bader charge, e": 1.39, "guest's Bader volume, Å³": 11.3, "guest's moment, μB": 0.0, "relaxation volume, Å³": -4.0, "atoms around the guest (x y z from it, Å)": "B 1.54 -0.89 -1.66; B -1.54 -0.89 -1.66; B 1.55 0.90 -1.65; B -1.55 0.90 -1.65; B 1.54 -0.89 1.66; B -1.54 -0.89 1.66; B 0.00 1.79 -1.65; B 1.55 0.90 1.65; B -1.55 0.90 1.66; B 0.00 1.79 1.66; B 0.00 -1.80 -1.65; B 0.00 -1.80 1.65; Ta 3.09 0.00 0.00; Ta -3.09 0.00 0.00; Ta 1.55 2.68 0.00; Ta -1.55 2.68 0.00; Ta 1.54 -2.69 0.00; Ta -1.54 -2.69 0.00; Ta 0.00 -0.01 -3.30; Ta 0.00 -0.01 3.30"}, "the highest saddle, in r²SCAN": {"on a hop in which": "an atom of Ta moves 3.06 Å", "that atom's nearest atoms' distances, Å": {"B": [2.12, 2.13, 2.14, 2.15], "Nb": [2.73]}, "guest's nearest atoms' distances, Å": {"B": [2.36, 2.37, 2.4, 2.4, 2.41, 2.41, 2.46, 2.46, 2.47, 2.47, 2.65, 2.68], "Ta": [2.73, 3.03, 3.04, 3.07]}, "guest's Bader charge, e": 1.3, "guest's Bader volume, Å³": 11.5, "guest's moment, μB": 0.0, "relaxation volume, Å³": 3.8, "atoms around the guest (x y z from it, Å)": "B -1.46 0.84 -1.66; B -1.46 0.84 1.67; B 0.10 1.73 -1.66; B -1.45 -0.95 -1.66; B 0.10 1.72 1.68; B -1.45 -0.95 1.68; B 1.67 0.81 -1.62; B 0.13 -1.85 -1.61; B 1.67 0.80 1.63; B 0.14 -1.85 1.63; B 1.59 -0.92 -1.91; B 1.59 -0.92 1.95; Ta 2.36 -1.36 0.02; Ta -1.47 2.65 0.01; Ta -3.04 -0.06 0.01; Ta 1.64 2.60 0.01; Ta -1.43 -2.73 0.01; Ta 0.06 -0.04 -3.35; Ta 0.06 -0.04 3.37"}, "path": {"about": "Energies here are r²SCAN's with the quicker settings, over form A, which is the lowest with the final ones. These hops can be repeated without end, and each round advances the guest by 1.55 Å along [1 0 0] on average.", "forms": {"A": {"energy, eV": 0.0, "form": "The guest is on a site of Ta, 0.0 Å from its centre. Empty site: Ta (5.3 Å from the guest)."}, "B": {"energy, eV": 0.06, "form": "The guest is on a site of Ta, 0.01 Å from its centre. Empty site: Ta (3.1 Å from the guest)."}}, "hops": [{"from": "B", "to": "B", "in which": "an atom of Ta moves 3.06 Å", "top, eV": 6.05}, {"from": "B", "to": "B", "in which": "the guest moves 3.07 Å", "top, eV": 5.86}]}, "notes_on_the_results": {"doubts": ["In r²SCAN this ideal crystal would gain by forming vacancies at any chemical potentials, so a real one probably differs from it, and nothing is given for an equilibrium."]}, "run_times": ["r²SCAN relaxation of the perfect supercell, in our DFT code (192 atoms): 106 s on 16 vCPUs (AMD EPYC).", "r²SCAN single points at the full cutoff, on the fine mesh with a search for lower electronic states, and on the coarse mesh, in our DFT code, 2 runs (191 to 192 atoms): 726 to 793 s each on 16 vCPUs (AMD EPYC).", "single points in PBEsol, RPBE, optB86b-vdW, in our DFT code, 2 runs (191 to 192 atoms): 202 to 213 s each on 8 vCPUs (AMD EPYC).", "relaxations of a reference crystal or molecule in each functional, in our DFT code, 8 runs (1 to 36 atoms): 5 to 49 s each on 8 vCPUs (AMD EPYC).", "a search for forms and paths with the learned potential PET-OMat-S 1.0, which only proposes structures (191 atoms): 1,593 s on 8 vCPUs (AMD EPYC).", "a stretch of the search for the lowest path, which is many r²SCAN relaxations and elastic bands, in our DFT code (191 atoms): 434 s on one H100.", "r²SCAN single points at the full cutoff, on the fine mesh with a search for lower electronic states, and on the coarse mesh, in our DFT code, 8 runs (191 to 192 atoms): 26 to 42 s each on one H100.", "single points in PBEsol, RPBE, optB86b-vdW, in our DFT code, 2 runs (191 to 192 atoms): 11 to 95 s each on one H100.", "a search for single sites' forms with the learned potential PET-OMat-S 1.0, which only proposes structures, 2 runs (191 to 192 atoms): 97 to 785 s each on 4 vCPUs (AMD EPYC).", "r²SCAN relaxations of one site, in our DFT code, 2 runs (191 to 192 atoms): 107 to 355 s each on 8 vCPUs (AMD EPYC, AMD EPYC 9755)."]}